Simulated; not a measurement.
{"series": "Films of W(110) between two crystals of Rh(111)", "what_changes": "the film's thickness", "about": "These values are gathered from the members' own records, and the series may have further members that aren't given here. A pair of members is compared in the methods that have both. The methods disagree on it if two put it in opposite orders, each by more than any stated margin, and it's otherwise too close to tell if one is within that margin. Signs are counted likewise. A percentage is null where the mean size is within the margin. Agreement between methods doesn't show that they're right.", "quantities": [{"quantity": "the specific resistance at 300 K, in fΩ m²", "methods_and_checks": ["Landauer transmission at zero bias between perfect leads, by plane-wave DFT, with every method on one structure. The value is 1/G − (1/G₁ + 1/G₂)/2, where G₁ and G₂ are the ballistic conductances of the two leads alone. This method missed its lab check. On sharp joins of 27 pairs of elemental metals, the main method differed from the resistances measured in cold, mostly sputtered multilayers by a factor of 1.8 on average, with 16 too high, and several off by over threefold. A magnet counted by a quarter of the sum of its two spins' resistances. Without the 4 pairs that mix most in those samples the mean factor was 1.6. Where two pairs' measurements differ by over 75%, it ordered them rightly 83% of the time. Through a layer of h-BN it was many orders of magnitude under the one measurement, whose transferred sheet may not have been in clean contact. We found no usable measurement for a conducting liner, a residue or a compound's join."], "members": [{"member": "1 atomic plane of W(110)", "note": "6:5:6 cells of Rh:W:Rh, with their closest rows 19° apart and strains of up to 2.6%. The W is partly rebuilt, with its atoms 0.9 Å from its crystal's sites on average, and up to 1.1 Å.", "r²SCAN": 0.984, "PBEsol": 0.925, "LAK": 1.08}, {"member": "2 atomic planes of W(110)", "note": "6:5:6 cells of Rh:W:Rh, with their closest rows 19° apart and strains of up to 2.6%.", "r²SCAN": 1.35, "PBEsol": 1.27, "LAK": 1.45}, {"member": "4 atomic planes of W(110)", "note": "6:5:6 cells of Rh:W:Rh, with their closest rows 19° apart and strains of up to 2.6%.", "r²SCAN": 2.07, "PBEsol": 1.95, "LAK": 2.23}, {"member": "7 atomic planes of W(110)", "note": "6:5:6 cells of Rh:W:Rh, with their closest rows 19° apart and strains of up to 2.6%.", "r²SCAN": 2.38, "PBEsol": 2.21, "LAK": 2.62}], "agreement": {"margin": 0.02, "all methods": {"on_each_member's_sign": {"agree": 4, "disagree": 0}, "on_each_pair's_order": {"agree": 6, "disagree": 0}}, "PBEsol against r²SCAN": {"on_each_member's_sign": {"agree": 4, "disagree": 0}, "on_each_pair's_order": {"agree": 6, "disagree": 0}, "mean_difference": -0.107, "mean_absolute_difference_as_percent_of_the_mean_size": 6.3, "mean_absolute_difference_in_changes_between_members_as_percent_of_their_mean_size": 7.6}, "LAK against r²SCAN": {"on_each_member's_sign": {"agree": 4, "disagree": 0}, "on_each_pair's_order": {"agree": 6, "disagree": 0}, "mean_difference": 0.149, "mean_absolute_difference_as_percent_of_the_mean_size": 8.8, "mean_absolute_difference_in_changes_between_members_as_percent_of_their_mean_size": 10.0}}}, {"quantity": "the work of adhesion (the least, where several interfaces were parted), in J/m²", "methods_and_checks": ["Plane-wave DFT, at 0 K, with the other methods as single points. Works of adhesion missed our lab check, on 12 similar pairs, nearly all with Cu. Clean cells at 0 K differed from the measurements, most of which were made hot, by 99% of their size on average (10 too high)."], "members": [{"member": "1 atomic plane of W(110)", "note": "6:5:6 cells of Rh:W:Rh, with their closest rows 19° apart and strains of up to 2.6%. The W is partly rebuilt, with its atoms 0.9 Å from its crystal's sites on average, and up to 1.1 Å.", "r²SCAN": 6.08, "PBEsol": 6.31, "RPBE": 5.23}, {"member": "2 atomic planes of W(110)", "note": "6:5:6 cells of Rh:W:Rh, with their closest rows 19° apart and strains of up to 2.6%.", "r²SCAN": 5.13, "PBEsol": 5.39, "RPBE": 4.36}, {"member": "4 atomic planes of W(110)", "note": "6:5:6 cells of Rh:W:Rh, with their closest rows 19° apart and strains of up to 2.6%.", "r²SCAN": 5.28, "PBEsol": 5.5, "RPBE": 4.5}, {"member": "7 atomic planes of W(110)", "note": "6:5:6 cells of Rh:W:Rh, with their closest rows 19° apart and strains of up to 2.6%.", "r²SCAN": 5.26, "PBEsol": 5.5, "RPBE": 4.49}], "agreement": {"margin": 0.05, "all methods": {"on_each_member's_sign": {"agree": 4, "disagree": 0}, "on_each_pair's_order": {"agree": 5, "disagree": 0, "too_close_to_tell": 1}}, "PBEsol against r²SCAN": {"on_each_member's_sign": {"agree": 4, "disagree": 0}, "on_each_pair's_order": {"agree": 5, "disagree": 0, "too_close_to_tell": 1}, "mean_difference": 0.237, "mean_absolute_difference_as_percent_of_the_mean_size": 4.4, "mean_absolute_difference_in_changes_between_members_as_percent_of_their_mean_size": 4.5}, "RPBE against r²SCAN": {"on_each_member's_sign": {"agree": 4, "disagree": 0}, "on_each_pair's_order": {"agree": 5, "disagree": 0, "too_close_to_tell": 1}, "mean_difference": -0.792, "mean_absolute_difference_as_percent_of_the_mean_size": 14.6, "mean_absolute_difference_in_changes_between_members_as_percent_of_their_mean_size": 8.7}}}]}